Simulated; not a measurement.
{"formula": "Ba4YNb3O12", "space_group": "Im-3m", "property": "orbital make-up of the electronic states", "method": {"name": "r²SCAN, with Löwdin's projections of the states", "program": "our DFT code", "known_error": "In our tests on 61 crystals, our DFT code and VASP agreed within 0.05 eV on a centre and 1 point on a share nine times in ten, but another choice of orbitals often changes a share by 10 to 60% of itself, and typically moves a centre by 0.1 eV, or by 0.3 for an early metal's d and 0.7 for a metal's p."}, "notes": ["Our DFT code projects the states on free atoms' orbitals, made orthogonal by Löwdin's method, and our own script averages over energy, so counts and shares are approximate.", "A shell's centre is the mean energy of the middle 80% of its filled states, over all its element's atoms, and its marks are the means around their 10% and 90% points. Its count includes its share of the bonds, so a formally empty shell has one too.", "What a shell has below the lowest energy that is counted, as in the 2s bands of N, O and F, is left out, so its count can be short.", "Energies are from the Fermi level, and states are counted down to −12 eV, or −17 for Ba 5p. A shell may have gaps between its marks, so its centre is a mean and needn't be a level. Weight in a distant band can pull a mark far out, and the centre too.", "Densities of states are of both spins, and are converged to about 5%, except beside narrow peaks and in dips. Those at the Fermi level are averaged over about 0.1 eV, so beside a steep edge they take in its tail.", "The rest of the states lies in shells that aren't named, such as most elements' outer s, or in no orbital, as between the atoms. Most metals' empty p shells aren't projected on, so their neighbours' counts and shares take in part of that weight.", "The empty d shell of Ba is projected on for the shares, and not for the counts.", "The d shells of Ba and Y are wide enough to take in part of the neighbours' states, so their weight in the filled states and at the Fermi level can be too high.", "These states are calculated without spin–orbit coupling, which would split Ba 5p.", "The remaining notes are on the crystal's structure and ground state.", "Without a U, r²SCAN can turn an insulating oxide or halide with moments into a metal.", "r²SCAN can give a metal moments that are too large, or that the real one lacks, and can choose the wrong order."], "caution": "The crystal's structure or ground state is in some doubt; see the notes after the results.", "structure": {"cell": {"a": 8.339}, "sites": [["Ba", "8c", 0.25, 0.25, 0.25], ["Y", "2a", 0, 0, 0], ["Nb", "6b", 0, 0.5, 0.5], ["O", "12d", 0.25, 0, 0.5], ["O", "12e", 0.2639, 0, 0]], "relaxed_in": "r²SCAN", "starting_structure": "a calculated one from the Alexandria database"}, "values": {"filled_shells": {"Ba 5p": {"electrons_per_atom": 5.9, "centre_eV": -13.99, "lower_mark_eV": -14.2, "upper_mark_eV": -13.0}, "Y 4d": {"electrons_per_atom": 1.3, "centre_eV": -5.64, "lower_mark_eV": -7.1, "upper_mark_eV": -2.8}, "Nb 4d": {"electrons_per_atom": 2.8, "centre_eV": -5.67, "lower_mark_eV": -7.5, "upper_mark_eV": -0.3}, "O 2p": {"electrons_per_atom": 5.0, "centre_eV": -5.23, "lower_mark_eV": -7.0, "upper_mark_eV": -3.9}}, "states_at_the_fermi_level_per_eV_per_atom": 0.29, "mean_states_per_eV_per_atom_in_ranges_from_the_fermi_level": {"−1.5 to 0 eV": 0.067, "−0.3 to 0 eV": 0.2, "0 to 0.3 eV": 0.28, "0 to 1.5 eV": 0.39}, "shares_at_the_fermi_level_percent": {"Nb 4d": 75, "O 2p": 16, "Ba 5d": 4, "Y 4d": 3, "the rest": 2}, "states_at_the_fermi_level_per_eV_per_atom_of_its_element": {"Ba 5d": 0.06, "Y 4d": 0.17, "Nb 4d": 1.46, "O 2p": 0.079}}, "ground_state": {"method": "r²SCAN", "program": "our DFT code", "energy_above_hull_meV_per_atom": 29, "magnetic_order": "ferromagnetic", "kind_of_order_is_decided_in_this_method": false}, "notes_on_the_results": {"notes": ["Within 1.5 eV of the Fermi level the density of states, per eV and atom and averaged over about 0.1 eV, is highest (0.84) at +1.35 eV. Unaveraged, it is under 0.002, as in a gap or a very light band, from about −3.53 to −0.78 eV.", "The remaining notes are on the crystal's structure and ground state.", "The magnetic order is undecided, since the lowest states are too close to rank with confidence.", "The ground state's Fermi level lies about 0.8 eV above a gap of about 2.8 eV, with 2 electrons between them for every 20 atoms."]}, "run_times": {"this_property": ["Our DFT code, r²SCAN single point with density of states, 2 runs (20 atoms, 6×6×6 k-mesh, 11×11×11 k-mesh for the density of states, spin-polarised): 38 to 44 s each on 16 vCPUs (AMD EPYC).", "Of these, the runs added for the analysis of the shells (methods run: r²SCAN) used 10 vCPU-minutes.", "Of these, the runs added for the analysis of the Fermi level (methods run: r²SCAN) used 12 vCPU-minutes.", "A calculation may also rest on runs that weren't added for it."]}}